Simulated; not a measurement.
{"formula": "Rh2InGa", "space_group": "P4/mmm", "property": "optical response and colour of a metal", "method": {"name": "r²SCAN", "program": "dft", "known_error": "In our tests on 21 metals, its reflectance near 633 nm missed the measured one by 4 percentage points in the median, but by 19 to 28 in copper, TiN and AuAl₂, and in an earlier test by 38 in VN."}, "notes": ["The spectrum is that of independent particles, without local fields or spin–orbit coupling. The free electrons' damping isn't calculated, but taken as 0.1 eV. The transitions between bands are smeared by 0.1 eV, and their lifetimes, which would smooth peaks and dips, are left out.", "A reflectance is a flat surface's at normal incidence, and the colour is that of its mirror reflection in daylight. They and ε are means over polarisations. The film is free-standing and has that mean ε, and the sunlight is AM1.5G. The sphere is far smaller than the wavelength, and a value for a range is a mean over photon energy. The dip is the lowest clear local minimum from 390 to 750 nm, and its place is only rough.", "The lowest plasmon is taken as the first energy at which ε₁ rises through zero with an ε₂ under 2, or under 5 if that zero is sharp. The strongest peak of energy loss can lie far higher. Over 8 eV ε₁ often grazes zero, so the plasmon can be many eV wide, and another zero could have counted. Its energy hasn't been tested against measurement."], "values": {"unscreened_plasma_energy_of_free_electrons_eV": 5.41, "least_unscreened_plasma_energy_over_polarisations_eV": 5.06, "polarisation_of_plasmon_and_onset": "along c", "lowest_plasmon_eV": 17.62, "interband_onset_eV": null, "reflectance_percent": {"450 nm": 49, "550 nm": 45, "633 nm": 48, "650 nm": 50}, "permittivity_at_633_nm": {"ε1": 1.0, "ε2": 14}, "dip_in_reflectance": {"wavelength_nm": 570, "reflectance_percent": 45}, "interband_ε2": {"0.5 eV": 26, "0.75 eV": 22, "1 eV": 19, "1.25 eV": 18, "1.5 eV": 16, "2 eV": 14, "3 eV": 11, "5 eV": 6.2}, "colour_CIELAB": {"L*": 74, "a*": 1, "b*": -2, "C*": 3}, "sunlight_absorbed_by_an_opaque_piece_percent": 45, "daylight_through_a_10_nm_film_percent": 30, "width_of_hyperbolic_range_eV": 0.0, "absorption_of_a_small_sphere_in_water_um2_per_um3": {"400 to 700 nm": 18, "700 to 1350 nm": 6.8}, "mean_interband_ε2_from_800_to_2500_nm": 20}, "structure": {"cell": {"a": 3.007, "c": 6.634}, "sites": [["Rh", "2g", 0, 0, 0.2764], ["In", "1c", 0.5, 0.5, 0], ["Ga", "1d", 0.5, 0.5, 0.5]], "relaxed_in": "r²SCAN", "starting_structure": "a calculated one from the Alexandria database"}, "ground_state": {"method": "r²SCAN", "program": "dft", "energy_above_hull_meV_per_atom": 9, "magnetic_order": "none"}, "notes_on_the_results": {"notes": ["The free electrons' plasma energy is 5.41 eV (5.1 across c and 6.1 along c). The plasmon is given for light polarised along c, where the crystal conducts best. That polarisation's ε₁ first rises through zero at 2.08 eV, but with an ε₂ of 10 that is too damped to count as a plasmon. The lowest zero that is sharp, or has little loss, is the plasmon at 17.62 eV.", "Up to 8 eV, the mean ε₂ of the transitions between bands has local peaks of 27 at 0.6 eV and 12 at 7.0 eV. For light polarised along c, the ε₂ of the transitions between bands is already over 1 at 0.3 eV, the lowest energy that is looked at, so no onset is given. A clear window, in which it stays under 1 just above the plasmon, is looked for only where the plasmon lies under 5 eV.", "At 633 nm, by axis, ε is 3.2 + 16i across c and −3.3 + 10i along c. Depending on the polarisation, it reflects 47% across c and 51% along c, a contrast of 3 points by the unrounded values.", "Between 0.5 and 5 eV, a small sphere of it in water absorbs with its most prominent peak at 4.20 eV, where its cross-section for each volume is 45 μm² per μm³ and ε is 0.50 + 7.3i for the polarisation that absorbs most. The sphere's plasmon needs ε₁ near −3.5 and a small ε₂.", "From 1.07 eV to 2.08 eV, ε₁ is negative for one polarisation and positive for another, and that is the widest of several such stretches. But to count as hyperbolic it has to be larger in size than ε₂ in both, and no such range is 0.05 eV wide. Within that stretch it comes nearest at 1.96 eV, where ε is 3.2 + 16i across c and −3.3 + 10i along c."]}, "run_times": {"this_property": ["r²SCAN single point with independent-particle optics (4 atoms, 968 k-points, 29 empty bands, k·p interpolation between the k-points): 4.8 min on 4 vCPUs (AMD EPYC)."]}}